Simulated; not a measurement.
{"formula": "BaGaGe", "space_group": "P6_3/mmc", "property": "optical response and colour of a metal", "method": {"name": "r²SCAN", "program": "dft", "known_error": "In our tests on 21 metals, its reflectance near 633 nm missed the measured one by 4 percentage points in the median, but by 19 to 28 in copper, TiN and AuAl₂, and in an earlier test by 38 in VN."}, "notes": ["The spectrum is that of independent particles, without local fields or spin–orbit coupling. The free electrons' damping isn't calculated, but taken as 0.1 eV. The transitions between bands are smeared by 0.1 eV, and their lifetimes, which would smooth peaks and dips, are left out.", "A reflectance is a flat surface's at normal incidence, and the colour is that of its mirror reflection in daylight. They and ε are means over polarisations. The film is free-standing and has that mean ε, and the sunlight is AM1.5G. The sphere is far smaller than the wavelength, and a value for a range is a mean over photon energy. The dip is the lowest clear local minimum from 390 to 750 nm, and its place is only rough.", "The lowest plasmon is taken as the first energy at which ε₁ rises through zero with an ε₂ under 2, or under 5 if that zero is sharp. The strongest peak of energy loss can lie far higher. Over 8 eV ε₁ often grazes zero, so the plasmon can be many eV wide, and another zero could have counted. Its energy hasn't been tested against measurement."], "structure": {"cell": {"a": 4.33, "c": 20.593}, "sites": [["Ba", "2a", 0, 0, 0], ["Ba", "2b", 0, 0, 0.25], ["Ga", "4f", "1/3", "2/3", 0.1351], ["Ge", "4f", "1/3", "2/3", 0.6165]], "relaxed_in": "r²SCAN", "starting_structure": "a calculated one from the Materials Project"}, "values": {"unscreened_plasma_energy_of_free_electrons_eV": 3.28, "least_unscreened_plasma_energy_over_polarisations_eV": 2.63, "polarisation_of_plasmon_and_onset": "across c", "lowest_plasmon_eV": 11.32, "interband_onset_eV": null, "reflectance_percent": {"450 nm": 40, "550 nm": 42, "633 nm": 42, "650 nm": 41}, "permittivity_at_633_nm": {"ε1": 9.2, "ε2": 15}, "dip_in_reflectance": {"wavelength_nm": 480, "reflectance_percent": 37}, "interband_ε2": {"0.5 eV": 11, "0.75 eV": 14, "1 eV": 8.0, "1.25 eV": 8.9, "1.5 eV": 8.8, "2 eV": 15, "3 eV": 13, "5 eV": 7.0}, "colour_CIELAB": {"L*": 71, "a*": 1, "b*": 2, "C*": 3}, "sunlight_absorbed_by_an_opaque_piece_percent": 58, "daylight_through_a_10_nm_film_percent": 29, "width_of_hyperbolic_range_eV": 0.0, "absorption_of_a_small_sphere_in_water_um2_per_um3": {"400 to 700 nm": 12, "700 to 1350 nm": 7.3}, "mean_interband_ε2_from_800_to_2500_nm": 9.8}, "ground_state": {"method": "r²SCAN", "program": "dft", "energy_above_hull_meV_per_atom": 0, "magnetic_order": "none"}, "notes_on_the_results": {"notes": ["The free electrons' plasma energy is 3.28 eV (3.6 across c and 2.6 along c). The plasmon is given for light polarised across c, where the crystal conducts best. That polarisation's ε₁ first rises through zero at 0.85 eV, but with an ε₂ of 11 that is too damped to count as a plasmon. The lowest zero that is sharp, or has little loss, is the plasmon at 11.32 eV.", "Up to 8 eV, the mean ε₂ of the transitions between bands has a local peak of 16 at 2.2 eV. For light polarised across c, the ε₂ of the transitions between bands is already over 1 at 0.3 eV, the lowest energy that is looked at, so no onset is given. A clear window, in which it stays under 1 just above the plasmon, is looked for only where the plasmon lies under 5 eV.", "At 633 nm, by axis, ε is 11 + 18i across c and 4.9 + 7.6i along c. Depending on the polarisation, it reflects 47% across c and 31% along c, a contrast of 16 points.", "Between 0.5 and 5 eV, a small sphere of it in water absorbs with its most prominent peak at 0.97 eV, where its cross-section for each volume is 8.7 μm² per μm³ and ε is −3.4 + 8.0i for the polarisation that absorbs most. By 5 eV that cross-section has risen further, to 72. The sphere's plasmon needs ε₁ near −3.5 and a small ε₂.", "From 3.16 eV to 5.56 eV, ε₁ is negative for one polarisation and positive for another, and that is the widest of several such stretches. But to count as hyperbolic it has to be larger in size than ε₂ in both, and no such range is 0.05 eV wide. Within that stretch it comes nearest at 4.38 eV, where ε is −4.5 + 8.6i across c and 5.2 + 10i along c.", "The remaining notes are on the crystal's structure and ground state.", "An estimate puts this formula's other structure higher. It rests on a stored DFT result in the DFT code's r²SCAN+rVV10, shifted by a fit to the scale of the DFT code's r²SCAN. Only the shift depends on a structure that a learned potential relaxed."]}, "run_times": {"this_property": ["r²SCAN single point with independent-particle optics (12 atoms, 300 k-points, 111 empty bands): 32 min on 4 vCPUs (AMD EPYC)."]}}